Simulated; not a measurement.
{"formula": "Cu2GeTe3", "space_group": "Imm2", "property": "surface energy and work function", "of": {"face": "(0 1 1)", "terminations": ["half a plane of Cu, with Te at 0.41 Å beneath it as cut", "half a plane of Cu, with Te at 1.21 Å beneath it as cut"]}, "method": {"name": "r²SCAN+rVV10 on a slab", "program": "dft", "known_error": "In our r²SCAN tests, work functions were 0.2 eV too low on average and up to 0.7 (37 faces of 16 crystals), and five elements' mean surface energies within 21% of measurement; compounds' are untested."}, "notes": ["The surface stress is rough: in our test on one face of a metal, it went from 0.8 to 1.9 N/m with the mesh and the thickness.", "The cut leaves half of one plane on each side, and a face that ends in a whole plane can have very different values.", "The cut breaks 10.1 Cu–Te (2.54 to 2.55 Å) bonds per nm², for the two new faces together.", "The slab's two sides differ, so its energy and stress are their means, and any pair of numbers is in the order of the terminations.", "The slab is bare and stoichiometric. A learned potential (PET-OMat) chose its cut and starting positions, from which r²SCAN+rVV10 relaxed it, with its middle held. A reconstruction may have been missed, and no other thickness was tried.", "The values leave out spin–orbit coupling.", "The remaining notes are on the crystal's structure and ground state.", "r²SCAN+rVV10 puts Cu's and Ag's filled d levels too high, so such a compound's gap is typically 0.6 to 1.1 eV too narrow, and can close."], "caution": "Some of these results are doubtful; see the notes after them.", "values": {"mean_surface_energy_J_per_m2": 0.56, "work_function_eV": [4.58, 4.33], "mean_tensile_surface_stress_averaged_over_directions_N_per_m": 0.0, "outer_atoms_move_out_from_slab_middle_A": [{"Cu": -0.85}, {"Cu": -1.58}]}, "structure": {"cell": {"a": 4.27, "b": 12.586, "c": 5.89}, "sites": [["Cu", "4d", 0, 0.3325, 0], ["Ge", "2a", 0, 0, 0.0246], ["Te", "2b", 0, 0.5, 0.2435], ["Te", "4d", 0, 0.173, 0.2672]], "relaxed_in": "r²SCAN+rVV10", "starting_structure": "a calculated one from the Materials Project", "slab": {"atoms": 36, "thickness_A": 16.0, "surface_cell": {"a": 4.27, "b": 13.9, "gamma": 90.0}}}, "ground_state": {"method": "r²SCAN+rVV10", "program": "dft", "energy_above_hull_meV_per_atom": 15, "magnetic_order": "none"}, "notes_on_the_results": {"notes": ["Relaxing forms new Cu–Cu bonds of 2.49 Å.", "It moves Cu atoms by up to 2.3 Å, so the values are of a face that has rearranged, and may no longer end as it was cut.", "Another cut of this face gives 0.54 J/m², as the mean of its two sides."]}, "run_times": {"this_property": ["The learned potential PET-OMat, first guess at the structure, which DFT may not use (6 atoms): 6 s on 4 vCPUs (AMD EPYC).", "The learned potential PET-OMat, screening and relaxations of candidate slabs, 3 runs (at most 112 atoms): from 21 s (1 face) to 4.9 min (14 faces) on 16 vCPUs, summing to 5.8 min.", "r²SCAN+rVV10 relaxation in a fixed cell, 4 runs (cell with vacuum): from 51 s (12 atoms, 63 k-points, 4 steps) to 7.1 min (30 atoms, 25 k-points, 5 steps) on 16 vCPUs, summing to 17 min.", "r²SCAN+rVV10 single point, 8 runs: from 40 s (6 atoms, 1,216 k-points) to 5.5 min (36 atoms, 52 k-points, cell with vacuum) on 16 vCPUs, summing to 17 min.", "Together these used 11 vCPU-hours.", "These runs were for 4 cuts of its faces together."]}}